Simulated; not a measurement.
{"formula": "NiIr", "space_group": "C2/m", "property": "magnetocrystalline anisotropy and orbital moments", "method": {"name": "r²SCAN with spin–orbit coupling, in the projected form, by second variation, summed by tetrahedra", "program": "dft", "known_error": "On 20 ferromagnetic metals in our tests, given their measured structures and orders, it had the measured easy direction for 16 and the anisotropy constant within a factor of two for 10, but another order can reverse its sign. r²SCAN has no unique form for spins that can tilt. On 60 random magnets with small cells, in the DFT code but with smearing, older PAW data and coarser k-meshes, the spin–orbit part in its multicollinear form, which we trust less, differed from the projected form's by a median of 21%, and had the other sign for 6. In the projected form, second variation came within 10% of self-consistent runs for 56 of the 58 of those that had both."}, "notes": ["With so heavy an element, second variation can be a third off a self-consistent result.", "The anisotropy is for 0 K, and includes the dipolar energy. We haven't tested the orbital moments against measurements."], "caution": "The crystal's structure or ground state is in some doubt; see the notes after the results.", "values": {"anisotropy_constant_MJ_per_m3": 4.12, "anisotropy_energy_meV_per_magnetic_atom": 0.64, "easy_axis": "[−0.38 0 1]", "hard_axis": "[102]", "direction_is_clear_of_the_k_point_error": true, "orbital_moments_μB": {"spins along [−0.38 0 1]": {"Ni": 0.028, "Ir": 0.021}, "spins along b": {"Ni": 0.002, "Ir": 0.025}}}, "structure": {"cell": {"a": 9.472, "b": 2.696, "c": 4.396, "beta": 116.8}, "sites": [["Ni", "4i", 0.1273, 0, 0.2993], ["Ir", "4i", 0.3769, 0, 0.1997]], "relaxed_in": "r²SCAN", "starting_structure": "a calculated one from the Alexandria database"}, "ground_state": {"method": "r²SCAN", "program": "dft", "energy_above_hull_meV_per_atom": 52, "magnetic_order": "antiferromagnetic"}, "notes_on_the_results": {"notes": ["In the calculated order, spins are parallel out to 2.58 Å, and opposed in all of the Ni–Ni pairs at 2.65 Å and in none at 2.70 Å. The real crystal's pattern can be another.", "Spin–orbit coupling is added to the collinear state by second variation. In r²SCAN the spin moments within atomic spheres are Ni ±0.63, Ir ±0.15 μB.", "The easiest direction is [−0.38 0 1]. Spins along b cost 0.64 meV per magnetic atom more, and along [102], the hardest, 1.55. The barrier between the first two is K = 4.12 MJ/m³, to within about 0.45 from the k-points and how they are summed.", "In meV per magnetic atom, the energy along b less that along [−0.38 0 1] is made of +0.51 from spin–orbit coupling in second variation with smearing, +0.14 from removing the smearing and +0.00 from the dipolar fields between the atoms (without a sample's shape). Half the change in each element's spin–orbit energy is Ni −0.02, Ir +0.42. That splits what two elements cause together equally between them, and would add up to the first part if second order were exact.", "Orbital moments are means over a site's atoms, projected on orthogonalised (Löwdin) atomic orbitals, in second variation, and positive where parallel to the atom's spin.", "The dipolar part is summed over the spin density of the run without spin–orbit coupling. It leaves out each atom's field on itself, taking an atom to be all the points that lie nearest to it.", "In its projected form, r²SCAN sees the spin density only along the direction that is being tested, so a tilt of the spins away from that direction has no exchange field.", "The finest k-mesh has 11,664 points. The directions' energies are summed on it by tetrahedra, which have no smearing but converge more slowly with the k-mesh. The density, the spin and orbital moments and the elements' shares have a Gaussian smearing of 0.1 eV. The PAW data and the cutoff, of 627 eV, are the defaults of the DFT code.", "The remaining notes are on the crystal's structure and ground state.", "The crystal lies 52 meV per atom above another structure of this formula, one from Alexandria in space group I4_1/amd.", "DFT often gives a metal weak moments that the real one lacks, so this one's may not be real."]}, "run_times": {"this_property": ["r²SCAN single point (8 atoms, 432 k-points, spin-polarised): 23 s on 8 vCPUs (Intel Xeon).", "NumPy and SciPy, dipolar sum over the spin density: 2 s on 8 vCPUs (Intel Xeon).", "r²SCAN single point with force-theorem magnetic anisotropy, continued from the converged state, 2 runs (8 atoms, 432 k-points, spin-polarised): 5.6 min (3,456-point k-mesh for the non-self-consistent bands) and 14 min (11,664-point k-mesh for the non-self-consistent bands) on 8 vCPUs (Intel Xeon).", "Together these used 2.6 vCPU-hours."]}}